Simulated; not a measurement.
{"formula": "Ba3SiO5", "space_group": "I4/mcm", "property": "large polarons", "method": {"name": "r²SCAN, by Fröhlich's model and Feynman's solution of it, from the band masses, the Born charges and the vibrations at Γ", "program": "dft", "known_error": "In our tests on six simple semiconductors and halides, the electrons' coupling lay within 20% of the value that follows from measurements in five (listed by Devreese, arXiv:cond-mat/0004497) and was half of it in CuCl (whose measured phonon we took from memory), and holes, edges of d or f bands and compounds of Pb, Bi or Po weren't tested."}, "notes": ["Masses are in electron masses, at the polar phonons' energy from each band edge, and α is the Fröhlich coupling. The model leaves out short-range forces, which can trap a carrier whatever its α.", "Here k is in the reciprocal vectors of the cell that is given.", "The remaining notes are on the crystal's structure and ground state.", "The gap in r²SCAN is typically 20 to 30% too narrow, by our tests."], "values": {"electron_frohlich_coupling": 6.44, "electron_polaron_binding_meV": null, "electron_polaron_mass_m_e": null, "hole_frohlich_coupling": 6.24, "hole_polaron_binding_meV": null, "hole_polaron_mass_m_e": null, "mean_longitudinal_polar_phonon_meV": 45}, "structure": {"cell": {"a": 7.299, "c": 11.274}, "sites": [["Ba", "4a", 0, 0, 0.25], ["Ba", "8h", 0.1825, 0.6825, 0], ["Si", "4b", 0, 0.5, 0.25], ["O", "4c", 0, 0, 0], ["O", "16l", 0.1272, 0.6272, 0.3373]], "relaxed_in": "r²SCAN", "starting_structure": "a measured one from the Crystallography Open Database"}, "ground_state": {"method": "r²SCAN", "program": "dft", "energy_above_hull_meV_per_atom": 0, "magnetic_order": "none"}, "notes_on_the_results": {"notes": ["ε∞ is 3.56 and ε₀ is 22.9, and 1/ε∞ − 1/ε₀, as a mean over directions, is 0.237. The longitudinal polar modes that screen most lie between 26 and 115 meV. One mean stands for them only roughly.", "Electrons, at the zone-boundary point k = (0, 0, 1): the conductivity mass is 1.7, and α uses ⟨√m⟩² = 2.3. Summed over the polar modes, α is 6.44, and with a mean phonon of 45 meV the length √(ħ/2mω) is 6.0 Å. The polaron is bound by 331 meV, and its mass is 100. With the band's anisotropy, the coupling is taken to add to the polaron's mass as α = 8.92 would in a round band. By direction and band, the masses run from about 0.71 to 6.9 or more, so one mass stands for them only roughly. The polaron's binding and mass count as no value, since so strongly coupled a carrier may well trap itself and hop, which a large polaron's model doesn't describe.", "Holes, at Γ: the conductivity mass is 1.5, and α uses ⟨√m⟩² = 2.1, over 2 bands. Summed over the polar modes, α is 6.24, and with a mean phonon of 45 meV the length √(ħ/2mω) is 6.3 Å. The polaron is bound by 317 meV, and its mass is 99. With the band's anisotropy, the coupling is taken to add to the polaron's mass as α = 9.05 would in a round band. The bands' mixing, which is left out, would make the polaron heavier. By direction and band, the masses run from about 0.46 to 11 or more, so one mass stands for them only roughly. The polaron's binding and mass count as no value, since so strongly coupled a carrier may well trap itself and hop, which a large polaron's model doesn't describe. At the zone-boundary point k = (0, 0, 1) the valence bands are within 0.03 eV of this edge, which a parabola with that conductivity mass wouldn't be, so the holes' values are rough."]}, "run_times": {"this_property": ["r²SCAN DFPT Γ-point phonons, permittivity and Born charges with their ground state (18 atoms, 32 k-points, 64-point k-mesh for the field's response in a reduced basis): 3.0 min on 16 vCPUs (AMD EPYC).", "r²SCAN single point with band energies, 2 runs (18 atoms, 32 k-points, bands at 49 k-points): 8 to 11 s each on 16 vCPUs (AMD EPYC).", "r²SCAN single point with band energies, 2 runs (18 atoms, 32 k-points, bands at 5 k-points): 7 to 8 s each on 4 vCPUs (AMD EPYC).", "Together these used 54 vCPU-minutes."]}}